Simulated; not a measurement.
{"material": "C2/m TiO(20-1) on P4/mmm BaNb₄O₆(001)", "family": "joints between two conductors", "design": {"substrate": "BaNb4O6", "film": "TiO", "fit": 1}, "method": "One abrupt interface between two stoichiometric slabs in vacuum, at 0 K, with the film strained to the substrate. Indices are on the axes of each space group's standard setting. Each crystal was relaxed beforehand in r²SCAN+rVV10 in VASP. The learned potential PET-MAD ranked its faces and endings, and with D3 chose the arrangement, and but for magnetic metals and some other magnets set the film's thinning and inner displacements and each slab's far face, which DFT holds as they are. r²SCAN+rVV10 in our DFT code (PAW, 480 eV, dipole correction) relaxed up to 6 Å on each side of the interface, and the same atoms of each slab alone, for up to three pairs of endings. The values are those of the pair with the highest work of separation less the cost of its two cuts, which is the potential's less what the bare slabs gain in DFT.", "check_against_measurements": {"summary": "The works were compared with published values for 30 pairs. The 6 pairs of solid elements, whose values rest on estimated surface energies, were 0.27 J/m² off (root mean square), but the 24 of a metal on a carbide, nitride or boride, mostly measured as liquid drops and then raised by 28% (the median by which the solid metals' calculated surface energies exceed their liquids' measured surface tensions), were 1.3 J/m² too high on average, and their differences hardly beat predicting none (1.15 against 1.26 J/m²). The work functions of 41 faces, nearly all of elements, were 0.31 eV off, and 0.11 eV too low on average. Works between other compounds, and the distance, are unchecked. About a fifth of the library was added after this comparison: most of its magnets, ordered alloys and semimetals, every crystal of over 24 atoms, and those with Pr, Nd or a noble gas.", "properties": {"work of separation": {"bar": "missed, with an error in a change of 1.18 J/m², against a bar of 0.45 and 1.44 for predicting no change", "least_change_taken_as_resolved": "1.45 J/m²"}, "contact potential": {"bar": "missed, with an error in a change of 0.41 eV, against a bar of 0.30 and 0.82 for predicting no change", "least_change_taken_as_resolved": "0.45 eV"}}}, "warnings": ["Nothing tests how far the two crystals would react in time, or whether this interface could be grown. Other faces, endings or oxygen contents can give very different values."], "substrate": {"formula": "BaNb4O6", "space_group": "P4/mmm", "lattice_lengths_A": [4.181, 4.181, 8.195], "face": "(001)", "cells_in_the_ending": 1, "outer_planes_before_relaxing": "NbO₂, Nb₂O at 2.1 Å", "on_the_relaxed_bare_face": "each element's outermost atom lies at a depth of 0.0 Å for O, 0.1 Å for Nb and 6.2 Å for Ba", "bare_work_function_eV": 3.14}, "film": {"formula": "TiO", "space_group": "C2/m", "lattice_lengths_A": [9.291, 4.128, 5.825], "face": "(20-1)", "cells_in_the_ending": 1, "outer_planes_before_relaxing": "Ti₃O₂, TiO₃ at 2.1 Å, Ti at 2.3 Å", "on_the_relaxed_bare_face": "each element's outermost atom lies at a depth of 0.0 Å for O and 0.4 Å for Ti", "note": "The lattice lengths are the unstrained crystal's, and the bare levels the strained film's.", "bare_work_function_eV": 2.81}, "fit": "2 cells of TiO(20-1) on 3 of BaNb₄O₆(001), with [010] along [100], in 52.4 Å² and 126 atoms; the film is strained by +1.3% and +0.0% in the plane and −1.0% along its normal", "values": {"work_of_separation_J_per_m2": 2.85, "shortest_distance_across_A": 2.04, "contact_potential_eV": -0.32}, "standard_errors": {}, "definitions": {"work_of_separation_J_per_m2": "The energy to part the interface into two relaxed slabs, with the film still strained.", "shortest_distance_across_A": "The shortest distance between an atom of the substrate and one of the film.", "contact_potential_eV": "The film's work function less the substrate's, on the bare faces that join."}, "search": ["the learned potential PET-MAD, with D3's dispersion, relaxed 32 placings of 4 pairs of endings, and has a work of separation of 3.00 J/m² for this one", "BaNb₄O₆ ends, before relaxing and in one cell of its face, in NbO₂, Nb₂O at 2.1 Å", "TiO ends, before relaxing and in one cell of its face, in Ti₃O₂, TiO₃ at 2.1 Å, Ti at 2.3 Å"], "other_endings": ["in the same DFT with TiO ending in TiO₃, Ti at 0.3 Å, Ti₃O₂ at 2.2 Å, which ranks 0.68 J/m² behind: contact potential −0.58 eV and work of separation 2.14 J/m², with a bare work function of 2.56 eV for TiO and Ti–O nearest across (its joined cell's furthest atom, of O, moved 0.24 Å)"], "bonding": "shortest distance across 2.04 Å (Ti–O, the film's atom first); contacts within 1.17 times their covalent radii and 0.7 Å of both atoms' shortest: Ti–O 11.4 per nm² at 2.04–2.08 Å, O–Nb 3.8 per nm² at 2.18–2.24 Å", "structure": {"cell_A": [[4.181, 0.0, 0.0], [0.0, 12.543, 0.0], [0.0, 0.0, 40.32]], "symbols": "Ba O O O Nb Nb Nb O Nb O O Ba O O O Nb Nb Nb O Nb O O Ba O O O Nb Nb Nb O Nb O O Ba O O O Nb Nb Nb O Nb O O Ba O O O Nb Nb Nb O Nb O O Ba O O O Nb Nb Nb O Nb O O Ti O O O Ti O Ti Ti Ti O Ti O O O Ti O Ti Ti Ti O Ti O O O Ti O Ti Ti Ti O Ti O O O Ti O Ti Ti Ti O Ti O O O Ti O Ti Ti Ti O Ti O O O Ti O Ti Ti Ti O", "substrate_atoms": 66, "positions_from_the_learned_potential_A": [[0.0, 0.0, 6.91], [2.09, 2.09, 6.81], [4.18, 2.09, 8.75], [2.09, 12.54, 8.75], [2.09, 2.09, 8.85], [4.18, 2.09, 10.88], [2.09, 0.0, 10.88], [4.18, 12.54, 10.86], [2.09, 2.09, 12.9], [0.0, 2.09, 12.99], [2.09, 0.0, 12.99], [0.0, 0.0, 14.98], [2.09, 2.09, 14.98], [0.0, 2.09, 16.95], [2.08, 0.01, 16.95], [2.09, 2.09, 17.05], [4.18, 2.09, 19.06], [2.09, 12.53, 19.05], [4.18, 0.01, 19.12], [2.09, 2.09, 21.2], [0.0, 2.1, 21.19], [2.09, 12.54, 21.18], [0.0, 4.18, 6.91], [2.09, 6.27, 6.81], [4.18, 6.27, 8.75], [2.09, 4.18, 8.75], [2.09, 6.27, 8.85], [4.18, 6.27, 10.88], [2.09, 4.18, 10.88], [4.18, 4.18, 10.86], [2.09, 6.27, 12.9], [0.0, 6.27, 12.99], [2.09, 4.18, 12.99], [0.0, 4.18, 14.98], [2.09, 6.27, 14.98], [4.18, 6.27, 16.97], [2.09, 4.18, 16.96], [2.09, 6.27, 17.05], [4.18, 6.26, 19.05], [2.09, 4.19, 19.05], [4.18, 4.17, 19.12], [2.09, 6.27, 21.01], [4.18, 6.29, 21.21], [2.09, 4.18, 21.19], [0.0, 8.36, 6.91], [2.09, 10.45, 6.81], [4.18, 10.45, 8.75], [2.09, 8.36, 8.75], [2.09, 10.45, 8.85], [4.18, 10.45, 10.88], [2.09, 8.36, 10.88], [4.18, 8.36, 10.86], [2.09, 10.45, 12.9], [0.0, 10.45, 12.99], [2.09, 8.36, 12.99], [0.0, 8.36, 14.98], [2.09, 10.45, 14.98], [4.18, 10.46, 16.96], [2.09, 8.36, 16.97], [2.09, 10.46, 17.05], [4.18, 10.46, 19.05], [2.09, 8.36, 19.05], [4.18, 8.36, 19.08], [2.09, 10.46, 21.0], [4.18, 10.43, 21.21], [2.09, 8.36, 21.21], [2.1, 2.26, 33.41], [0.01, 6.44, 33.5], [2.1, 4.18, 33.49], [0.01, 1.99, 33.51], [2.1, 6.14, 33.36], [2.1, 2.11, 31.45], [2.1, 4.25, 31.44], [0.01, 6.24, 31.45], [0.01, 2.07, 31.44], [0.01, 4.16, 31.35], [2.1, 6.35, 29.51], [2.1, 4.23, 29.37], [0.01, 2.1, 29.38], [0.01, 6.24, 29.37], [0.01, 4.11, 29.24], [2.1, 6.3, 27.4], [0.01, 2.13, 27.36], [2.1, 4.18, 27.33], [0.01, 6.24, 27.31], [2.1, 2.07, 27.29], [0.01, 4.24, 25.4], [0.01, 2.12, 25.3], [0.0, 6.27, 25.29], [2.1, 4.14, 25.28], [0.01, 8.3, 25.16], [0.01, 4.18, 23.29], [0.01, 6.31, 23.3], [2.09, 8.31, 23.27], [2.1, 4.1, 23.24], [2.1, 6.25, 23.22], [0.01, 8.53, 33.41], [2.1, 0.17, 33.5], [0.01, 10.45, 33.49], [2.1, 8.26, 33.51], [0.01, 12.42, 33.36], [0.01, 8.38, 31.45], [0.01, 10.52, 31.44], [2.1, 12.51, 31.45], [2.1, 8.34, 31.44], [2.1, 10.43, 31.35], [0.01, 0.08, 29.51], [0.01, 10.5, 29.37], [2.1, 8.37, 29.38], [2.1, 12.51, 29.37], [2.1, 10.39, 29.24], [0.01, 0.02, 27.4], [2.1, 8.4, 27.36], [0.0, 10.45, 27.33], [2.1, 12.51, 27.31], [0.01, 8.35, 27.27], [2.1, 10.53, 25.36], [2.1, 8.4, 25.31], [2.09, 0.0, 25.29], [0.01, 10.44, 25.3], [2.1, 2.01, 25.19], [2.1, 10.47, 23.24], [2.09, 0.06, 23.25], [0.0, 2.03, 23.23], [0.01, 10.46, 23.28], [0.01, 12.53, 23.23]], "relaxed_positions_A": [[0.0, 0.0, 6.91], [2.09, 2.09, 6.81], [4.18, 2.09, 8.75], [2.09, 12.54, 8.75], [2.09, 2.09, 8.85], [4.18, 2.09, 10.88], [2.09, 0.0, 10.88], [4.18, 12.54, 10.86], [2.09, 2.09, 12.9], [0.0, 2.09, 12.99], [2.09, 0.0, 12.99], [0.0, 0.0, 14.98], [2.09, 2.09, 14.98], [0.0, 2.08, 16.96], [2.09, 0.0, 16.96], [2.09, 2.09, 17.05], [4.18, 2.08, 19.05], [2.09, 12.57, 19.05], [4.18, 0.0, 19.11], [2.09, 2.08, 21.24], [0.0, 2.09, 21.19], [2.09, 12.53, 21.17], [0.0, 4.18, 6.91], [2.09, 6.27, 6.81], [4.18, 6.27, 8.75], [2.09, 4.18, 8.75], [2.09, 6.27, 8.85], [4.18, 6.27, 10.88], [2.09, 4.18, 10.88], [4.18, 4.18, 10.86], [2.09, 6.27, 12.9], [0.0, 6.27, 12.99], [2.09, 4.18, 12.99], [0.0, 4.18, 14.98], [2.09, 6.27, 14.98], [4.18, 6.25, 16.98], [2.09, 4.17, 16.96], [2.09, 6.26, 17.07], [4.18, 6.25, 19.08], [2.09, 4.14, 19.05], [4.18, 4.16, 19.1], [2.09, 6.26, 21.0], [4.18, 6.26, 21.2], [2.09, 4.18, 21.17], [0.0, 8.36, 6.91], [2.09, 10.45, 6.81], [4.18, 10.45, 8.75], [2.09, 8.36, 8.75], [2.09, 10.45, 8.85], [4.18, 10.45, 10.88], [2.09, 8.36, 10.88], [4.18, 8.36, 10.86], [2.09, 10.45, 12.9], [0.0, 10.45, 12.99], [2.09, 8.36, 12.99], [0.0, 8.36, 14.98], [2.09, 10.45, 14.98], [4.18, 10.46, 16.98], [2.09, 8.36, 16.98], [2.09, 10.46, 17.06], [4.18, 10.46, 19.07], [2.09, 8.36, 19.07], [4.18, 8.36, 19.08], [2.09, 10.45, 21.01], [4.18, 10.44, 21.2], [2.09, 8.36, 21.21], [2.09, 2.34, 33.39], [0.0, 6.52, 33.47], [2.09, 4.26, 33.46], [-0.0, 2.07, 33.49], [2.09, 6.23, 33.33], [2.09, 2.19, 31.42], [2.09, 4.33, 31.41], [0.0, 6.32, 31.42], [0.0, 2.15, 31.41], [0.0, 4.24, 31.33], [2.09, 6.44, 29.48], [2.09, 4.31, 29.34], [0.0, 2.18, 29.36], [0.0, 6.32, 29.35], [0.0, 4.2, 29.21], [2.09, 6.36, 27.38], [0.0, 2.21, 27.35], [2.09, 4.24, 27.31], [0.0, 6.29, 27.3], [2.09, 2.13, 27.26], [0.0, 4.3, 25.41], [0.0, 2.18, 25.29], [0.0, 6.29, 25.27], [2.09, 4.14, 25.26], [0.0, 8.28, 25.09], [0.0, 4.17, 23.3], [0.0, 6.29, 23.28], [2.09, 8.31, 23.25], [2.09, 4.08, 23.23], [2.09, 6.24, 23.17], [0.0, 8.62, 33.39], [2.09, 0.25, 33.47], [-0.0, 10.53, 33.46], [2.09, 8.35, 33.49], [-0.0, 12.5, 33.33], [0.0, 8.46, 31.42], [0.0, 10.6, 31.41], [2.09, 12.59, 31.42], [2.09, 8.42, 31.41], [2.09, 10.51, 31.33], [0.0, 0.16, 29.48], [0.0, 10.58, 29.34], [2.09, 8.45, 29.36], [2.09, 12.6, 29.35], [2.09, 10.47, 29.21], [0.0, 0.09, 27.38], [2.09, 8.47, 27.35], [0.0, 10.52, 27.3], [2.09, 12.57, 27.3], [0.0, 8.41, 27.23], [2.09, 10.6, 25.4], [2.09, 8.48, 25.28], [2.09, 0.03, 25.27], [0.0, 10.41, 25.26], [2.09, 2.01, 25.16], [2.09, 10.47, 23.25], [2.09, 0.07, 23.23], [0.0, 2.03, 23.23], [0.0, 10.49, 23.24], [0.0, 12.54, 23.25]], "largest_force_eV_per_A": 0.04}, "run_times": ["structure search with the learned potential PET-MAD and D3 (126 atoms): 213 s on 16 vCPUs (AMD EPYC).", "r²SCAN+rVV10 relaxation of a slab in our DFT code, 5 runs (60 to 126 atoms): 64 to 1,180 s each on 16 vCPUs (Intel Xeon).", "r²SCAN+rVV10 single point of a slab in our DFT code, 5 runs (60 to 126 atoms): 71 to 321 s each on 16 vCPUs (Intel Xeon)."]}